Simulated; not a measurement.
{"formula": "ZnFe2(AsO4)2(OH)2", "space_group": "P2_1/c", "property": "dielectric response", "method": {"name": "r²SCAN+U (U = 2.5 eV on Fe) finite displacements for the vibrations and the Born charges, by forces and Berry phases, and HSE06 perturbation theory for the electronic permittivity, at 0 K, in its magnetic order", "program": "dft", "known_error": "In our tests of this method on magnetic insulators in which HSE06 gave a value, most of them with a U, the electronic permittivity was typically 5% from the measured one (12 crystals, whose mean errors reached 10%), and the static one typically 7% (15, many measured at room temperature, whose mean errors reached 21%), but no tested crystal was molecular or hydrogen-bonded."}, "notes": ["Perturbation theory here doesn't take r²SCAN with spin, so the electronic permittivity is HSE06's, on the same structure.", "Harmonic stretches of bonds to H lie several per cent above the real ones.", "Any group that turns in the real crystal, and would add to the static permittivity, is held here in one orientation.", "The indices and the reflectance, at normal incidence, hold well below the gap and above the vibrations, and the polarisability is by Clausius and Mossotti's relation. A single permittivity is a mean over directions, and the single index and the reflectance follow from the mean electronic permittivity. The principal indices are listed lowest first, and the birefringence is their spread.", "Tensors have x along a and y in the plane of a and b, and a Born tensor is that of the atom at its site's listed position, with a row for each direction of the field. An element's sites are numbered in the structure's order.", "The listed frequencies are harmonic, at Γ and transverse, with each degenerate set given once. Stability away from Γ wasn't calculated.", "The remaining notes are on the crystal's structure and ground state.", "In our tests on oxides, the gap in r²SCAN with a U missed measured ones by 0.5 eV on average, and was about as often too wide as too narrow.", "r²SCAN+U can choose the wrong magnetic order, or give one to a crystal that really has none."], "values": {"static_permittivity": 10.2, "electronic_permittivity": 3.61, "ionic_permittivity": 6.6, "refractive_index": 1.9, "principal_refractive_indices": [1.878, 1.903, 1.915], "birefringence": 0.037, "reflectance_below_the_gap": 0.096, "electronic_polarisability_Å3_per_formula_unit": 20.9, "static_permittivity_tensor": [[10.8, 0, 0.45], [0, 11.0, 0], [0.45, 0, 8.83]], "electronic_permittivity_tensor": [[3.65, 0, 0.02], [0, 3.53, 0], [0.02, 0, 3.64]], "born_charges_e": [{"site": "Zn", "mean": 2.44, "tensor": [[2.34, 0, -0.04], [-0.18, 2.36, -0.03], [0.21, -0.4, 2.61]]}, {"site": "Fe", "mean": 3.83, "tensor": [[4.08, -0.13, 0.09], [0.05, 3.68, 0.5], [0.3, -0.03, 3.74]]}, {"site": "H", "mean": 0.57, "tensor": [[0.43, 0.01, -0.19], [0, 0.33, 0.03], [-0.24, -0.03, 0.94]]}, {"site": "As", "mean": 4.03, "tensor": [[4.19, -0.18, 0.09], [-0.04, 3.91, 0.09], [-0.39, -0.01, 4.0]]}, {"site": "O1", "mean": -2.03, "tensor": [[-3.04, 0.06, 0.62], [0.05, -1.17, -0.19], [0.73, -0.27, -1.88]]}, {"site": "O2", "mean": -1.88, "tensor": [[-1.16, -0.02, -0.04], [0.03, -2.01, -1.14], [0.03, -0.94, -2.46]]}, {"site": "O3", "mean": -1.95, "tensor": [[-3.05, -0.08, -0.34], [0.02, -1.06, 0], [-0.41, 0.02, -1.74]]}, {"site": "O4", "mean": -2.01, "tensor": [[-1.38, -0.22, -0.13], [-0.24, -2.26, 0.97], [-0.09, 0.75, -2.39]]}, {"site": "O5", "mean": -1.78, "tensor": [[-1.23, -0.09, -0.08], [-0.05, -2.6, -0.17], [-0.04, 0.12, -1.51]]}], "infrared_active_frequencies_cm-1": [83, 86, 108, 115, 122, 140, 142, 159, 166, 185, 187, 192, 211, 212, 251, 251, 253, 256, 275, 284, 301, 316, 325, 347, 350, 357, 382, 388, 396, 419, 422, 441, 447, 453, 455, 482, 492, 781, 791, 799, 811, 814, 827, 874, 874, 908, 914, 1059, 1063, 3492, 3499], "permittivity_that_each_adds": [0.16, 0.04, 0.13, 0.13, 0.0, 0.07, 0.04, 0.06, 0.02, 0.41, 0.78, 0.0, 0.02, 0.12, 0.01, 0.18, 0.63, 0.08, 0.54, 0.0, 0.37, 0.01, 0.41, 0.0, 0.06, 0.0, 0.23, 0.3, 0.22, 0.14, 0.02, 0.0, 0.03, 0.24, 0.26, 0.0, 0.05, 0.24, 0.07, 0.25, 0.02, 0.05, 0.08, 0.02, 0.0, 0.06, 0.02, 0.0, 0.02, 0.01, 0.0], "other_optical_frequencies_cm-1": [82, 105, 115, 124, 133, 144, 154, 154, 184, 188, 205, 208, 228, 242, 257, 280, 281, 297, 297, 327, 341, 356, 365, 367, 376, 388, 424, 427, 431, 451, 454, 467, 489, 518, 779, 793, 799, 811, 814, 829, 847, 859, 893, 901, 1068, 1068, 3493, 3495], "highest_polar_longitudinal_frequency_cm-1": 3513}, "measured": ["Measured on ZnFe2(AsO4)2(OH)2 (phase not stated): refractive index 1.94 (at 589 nm, only one index listed)."], "structure": {"cell": {"a": 6.67, "b": 7.648, "c": 9.798, "beta": 131.22}, "sites": [["Zn", "2a", 0, 0, 0], ["Fe", "4e", 0.4664, 0.1351, 0.738], ["H", "4e", 0.3834, 0.1227, 0.0417], ["As", "4e", 0.1064, 0.6244, 0.8652], ["O", "4e", 0.2062, 0.6158, 0.7453], ["O", "4e", 0.2123, 0.0561, 0.4925], ["O", "4e", 0.2293, 0.1346, 0.7893], ["O", "4e", 0.2236, 0.6911, 0.4917], ["O", "4e", 0.3868, 0.1167, 0.1431]], "relaxed_in": "r²SCAN+U (U = 2.5 eV on Fe)", "starting_structure": "a measured one from the Crystallography Open Database"}, "ground_state": {"method": "r²SCAN+U", "program": "dft", "energy_above_hull_meV_per_atom": 0, "magnetic_order": "antiferromagnetic"}, "notes_on_the_results": {"notes": ["Of the 6.60 that the ions add to the mean permittivity, 0.78 comes from the vibration at 187 cm⁻¹ (kinetic energy 46% Fe, 32% O and 16% As), 0.63 from that at 253 cm⁻¹ (54% O, 31% Fe and 12% As) and 0.54 from that at 275 cm⁻¹ (62% O, 18% Zn and 13% Fe). The lowest vibration that adds 0.1 or more is at 83 cm⁻¹ (76% Zn), and adds 0.16. The polar vibrations' mean frequency, weighted by what each adds and taken over inverse squares, is 221 cm⁻¹.", "The lowest optical vibration's kinetic energy is 42% As, 41% O and 17% Fe, and the highest one's 94% H.", "The structure's symmetry forbids piezoelectricity.", "For comparison, the crystal was relaxed again and calculated wholly in PBEsol, with a U of 3.5 eV on Fe. Its volume there is 0.3% smaller. Its gap on the k-mesh is then 2.29 eV. That gives a mean electronic permittivity of 4.53 and a static one of 12.1, with the lowest vibration at 77 cm⁻¹. That relaxation, and any run in PBEsol with phonons or Berry phases, count in this record's times, but not in its values."]}, "run_times": {"this_property": ["r²SCAN+U finite-difference Γ-point phonons with their ground state (68 atoms, 24 k-points, spin-polarised): 32 min on 16 vCPUs (AMD EPYC).", "r²SCAN+U single point with Berry-phase polarisation, 52 runs (68 atoms, 36 k-points, spin-polarised): 51 s to 4.3 min each on 16 vCPUs, summing to 78 min.", "HSE06 single point (68 atoms, 8 k-points, spin-polarised): 94 s on 16 vCPUs (AMD EPYC).", "HSE06 DFPT permittivity and Born charges with their ground state (68 atoms, 8 k-points, further k-points of its own for the field's response, spin-polarised): 19 min on 32 vCPUs (AMD EPYC).", "PBEsol+U single point, 2 runs (68 atoms, spin-polarised): 21 s (54 k-points) and 22 s (18 k-points) on 16 vCPUs.", "PBEsol+U relaxation (68 atoms, 18 k-points, spin-polarised, 6 steps): 25 s on 16 vCPUs (AMD EPYC).", "PBEsol+U single point with band energies, 2 runs (68 atoms, 54 k-points, spin-polarised): 54 s (bands at 35 k-points) and 2.5 min (bands at 59 k-points) on 16 vCPUs.", "PBEsol+U DFPT Γ-point phonons, permittivity and Born charges with their ground state (68 atoms, 24 k-points, further k-points of its own for the field's response, spin-polarised): 14 min on 16 vCPUs (AMD EPYC).", "Together these used 45 vCPU-hours."]}}